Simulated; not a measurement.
{"formula": "FeSO4·H2O", "space_group": "C2/c", "property": "the elastic constants, and the bulk, shear and Young's moduli", "method": {"name": "small strains, starting from the crystal as relaxed in r²SCAN", "program": "VASP 6.6.1", "run_in": "r²SCAN", "as_run": ["VASP strained the relaxed crystal, in r²SCAN."], "by_quantity": ["bulk modulus: r²SCAN, Hill's mean"], "in_general": "The cell is strained slightly along each independent direction, its atoms are relaxed, and the elastic constants are read from the stresses, in the ground state's own method and magnetic order. The moduli are Hill's means for a dense polycrystal at 0 K. They say how a perfect crystal gives at first, and nothing of when it yields or breaks. Our DFT code, VASP or ABINIT gives the forces and stresses, and our own scripts fit the constants to them. Outside our DFT code they also relax the atoms, and they correct VASP's stress for its cutoff."}, "notes": ["VASP strained the relaxed crystal, in r²SCAN."], "structure": {"cell": {"a": 6.981, "b": 7.641, "c": 7.601, "beta": 115.93}, "sites": [["Fe", "4c", 0.25, 0.25, 0], ["H", "8f", 0.0858, 0.0329, 0.707], ["S", "4e", 0, 0.4102, 0.25], ["O", "4e", 0, 0.892, 0.25], ["O", "8f", 0.0164, 0.3015, 0.0983], ["O", "8f", 0.1921, 0.475, 0.8388]], "relaxed_in": "r²SCAN", "starting_structure": "a measured one from the Crystallography Open Database"}, "values": {"bulk_modulus_in_GPa": 51, "shear_modulus_in_GPa": 25, "Young's_modulus_in_GPa": 65}, "notes_on_the_results": {"notes": ["Elastic constants in GPa (atoms relaxed under strains of about 1%, x along a and y in the plane of a and b): C₁₁ = 125, C₁₂ = 58.4, C₁₃ = 33.5, C₂₂ = 70.5, C₂₃ = 24.2, C₃₃ = 68.7, C₄₄ = 23.8, C₅₅ = 33.2, C₆₆ = 29.8, C₁₅ = −24.1, C₂₅ = −4.1, C₃₅ = −2.6, C₄₆ = 5.2.", "A polycrystal, by Hill's mean: bulk modulus 50.8 GPa, shear modulus 25.1 GPa, Young's modulus 64.7 GPa, Poisson's ratio 0.29."]}, "run_times": {"this_calculation": ["The learned potential PET-OMat, finite-difference Hessian to precondition DFT's relaxation, 9 runs (18 atoms): 11 to 15 s each on 4 vCPUs (AMD EPYC), summing to 1.9 min.", "VASP, r²SCAN relaxation in a fixed cell for the elastic constants, 9 runs (18 atoms, 120 k-points, spin-polarised): from 7.9 min (3 steps) to 31 min (7 steps) on 32 vCPUs, summing to 2.7 h.", "Together these used 87 vCPU-hours."]}}